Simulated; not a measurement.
{"property": "XPS core-level shifts at a defect", "host": "In₀.₅Ga₀.₅As, with In and Ga in alternate (001) planes (the real alloy is mostly random)", "formula": "InGaAs2", "space_group": "P-4m2", "defect": "Te on a site of As", "symbol": "Te_As(+1)", "charge": 1, "series": ["Core-level shifts of the host's atoms around a guest on a site of As in In₀.₅Ga₀.₅As, with In and Ga in alternate (001) planes (the real alloy is mostly random)"], "method": "Every value is calculated by DFT, and not measured, in the plane-wave PAW program VASP 6.6.1. The cell has 216 sites, on a lattice from r²SCAN in our DFT code, with one mean-value k-point, a cutoff of 410 eV, a finer grid for the density than usual and the PAW files As_GW, Ga_GW, In and Te_GW. The Ga that gets a hole has Ga_d_GW instead, whose d shell is in the valence, both with the hole and without, but not in the relaxation or the table of atoms. The In that gets a hole has In_d instead, whose d shell is in the valence, both with the hole and without, but not in the relaxation or the table of atoms. The start is the lowest state of this charge in an earlier search of many sites, shapes and spins, in r²SCAN and HSE06. Its relaxation is in the meta-GGA r²SCAN, as a closed shell. That state's bonds, charges and core levels are used to choose at most three atoms, within 5.5 Å of the defect. On that structure, r²SCAN, the screened hybrid HSE06 and the GGA PBEsol give each one's binding energy as the difference of two total energies (ΔSCF), without and with a whole core hole. Its electron leaves the cell, the valence electrons relax, and the atoms and the other core electrons are held. The hole has no spin, and there is no spin–orbit coupling. Such an energy holds a constant of the PAW file, so only its shift is given, from a reference in the same supercell. Our own code aligns each cell with the perfect one by its far atoms' core levels, and takes out the potential of a charged defect's images, as Kumagai and Oba's point charges (Phys. Rev. B 89, 195205) in the crystal's calculated static permittivity. Bader charges are from critic2, with the smooth valence density summed in the whole density's basins, so they can differ from all-electron ones. The warm-ups start from neutral atoms' density, which in a charged cell draws a harmless warning from VASP's mixer (BRMIX).", "definitions": "A positive shift is to a higher binding energy. It's that between two peaks of one sample, with one Fermi level, in the limit of few defects. A defect that moves the Fermi level also moves all the peaks together, which isn't counted. A charged defect's own potential is counted, with no screening by free carriers or by a nearby defect of the other sign. The initial-state part is from the Kohn–Sham core level in the ground state, and the screening part is the rest, which is negative where the electrons screen the hole better than at the reference. The final state is the one that an SCF with a closed shell reached, and there are no satellites, widths or intensities. Few atoms lie beside a dilute defect, so a shift doesn't show that its peak could be seen. A small v is a vacancy.", "lab_check": "This method missed its lab check, whose mark was a mean miss of 25%. On 36 shifts of a host's atom with one or two known bonds changed, r²SCAN's mean miss was 0.63 eV, or 56% of the measured shifts' mean size (59% in HSE06 and 52% in PBEsol). Of the 34 that were measured at 0.3 eV or more, it gave 33 the right sign and 1 almost no shift, but it gave the smaller shift of Si–H in silicon the wrong sign. All are lines of O, C, Si, Ge or As, so no metal's line was checked, and none was measured at a lone defect in a bulk crystal. They are of the same bond at a surface, at an interface or in a film, where its strain, screening and charge differ. Our shift was too large in 13 of the 14 where our defect was charged (mostly O–H), and too small in 15 of the 22 where it was neutral. On 6 shifts between two forms of a guest, mostly in heavily doped or implanted samples, r²SCAN's mean miss was 2.55 eV (89%), with every sign right. Most of that miss is from two shifts in SiO₂ between forms of opposite charge, which it made about 2.5 times too large.", "known_error": "In our tests in r²SCAN, a cell about twice as large moved 35 shifts at 16 charged defects by a mean 0.02 eV (1.5% of their mean size) and at most 0.08, and 12 shifts at 6 neutral ones by a mean 0.04 eV (6%) and at most 0.15, at a deep defect in silicon. A cutoff of 600 eV with harder PAW files for the light elements moved 20 shifts by a mean 0.01 eV (0.7%). Like atoms' core levels in the perfect cells differ by up to 0.04 eV, and mostly by under 0.01, so a shift of under 0.1 eV means little. Searching 61 defects again, with three times the random moves, found a lower state at 7 of their 183 stable charges (4%).", "notes": ["Te's own line isn't given, as this defect is the reference for Te's other forms in this crystal.", "With one k-point, atoms that should be alike beside a deep defect in silicon can differ in their places and shifts, and the most shifted of them is the one given. This host's narrow gap probably gives it the same error.", "This PAW file for As freezes the shallow 3d shell that holds the hole, which can put its shifts off, above all beside O or F. "], "lines": [{"line": "In 3d", "atom": "In5", "which": "the In whose bonds the defect changes most, or one of several such, which is on or near a site of its own, 2.9 Å from the nearest part of the defect", "neighbours_in_r²SCAN": "3 As at 2.60 to 2.61 Å and 1 Te at 2.85 Å", "Bader_charge_in_r²SCAN_e": 0.7, "against": "the line of In in the perfect crystal", "shift_eV": {"r²SCAN": 0.43, "HSE06": 0.44, "PBEsol": 0.39}, "agreement_between_methods": "The three methods agree on the sign. They span 0.05 eV, or 12% of their mean size.", "parts_in_r²SCAN_eV": {"initial_state": 0.43, "screening": 0.0}, "alignment_and_images_included_in_r²SCAN_eV": 0.18, "reference_sites_in_r²SCAN": [{"neighbours": "4 As at 2.63 Å", "Bader_charge_e": 0.71}]}, {"line": "As 3d", "atom": "As10", "which": "of the As at and around the defect, the one with the largest initial-state shift, which is on or near a site of its own, 4.2 Å from the nearest part of the defect", "neighbours_in_r²SCAN": "2 Ga at 2.48 Å and 2 In at 2.61 to 2.64 Å", "Bader_charge_in_r²SCAN_e": -0.69, "against": "the line of As in the perfect crystal", "shift_eV": {"r²SCAN": 0.26, "HSE06": 0.26, "PBEsol": 0.24}, "agreement_between_methods": "The three methods agree on the sign. They span 0.02 eV, or 8% of their mean size.", "parts_in_r²SCAN_eV": {"initial_state": 0.26, "screening": 0.0}, "alignment_and_images_included_in_r²SCAN_eV": 0.18, "reference_sites_in_r²SCAN": [{"neighbours": "2 Ga at 2.48 Å and 2 In at 2.63 Å", "Bader_charge_e": -0.69}]}, {"line": "Ga 2p", "atom": "Ga3", "which": "the Ga whose bonds the defect changes most, or one of several such, which is on or near a site of its own, 2.7 Å from the nearest part of the defect", "neighbours_in_r²SCAN": "3 As at 2.44 to 2.45 Å and 1 Te at 2.73 Å", "Bader_charge_in_r²SCAN_e": 0.67, "against": "the line of Ga in the perfect crystal", "shift_eV": {"r²SCAN": 0.44, "HSE06": 0.45, "PBEsol": 0.4}, "agreement_between_methods": "The three methods agree on the sign. They span 0.05 eV, or 12% of their mean size.", "parts_in_r²SCAN_eV": {"initial_state": 0.44, "screening": 0.0}, "alignment_and_images_included_in_r²SCAN_eV": 0.19, "reference_sites_in_r²SCAN": [{"neighbours": "4 As at 2.48 Å", "Bader_charge_e": 0.68}]}], "structure_in_r²SCAN": {"shape": "One Te lies on a 4-fold site of As, with 2 Ga at 2.73 Å and 2 In at 2.85 Å.", "largest_force_eV_per_Å": 0.03, "triplet_above_the_closed_shell_at_this_structure_and_k_point_eV": 1.19, "nearest_and_most_shifted_atoms": {"columns": "atom, x, y and z (Å from the defect's middle), Bader charge (e), and initial-state shift (eV; As 3d, Ga 2p and In 3d) from its own site in the perfect crystal, or for one of the defect's own atoms from its reference. The initial-state shifts of Ga and In are rough here, with the d shell frozen, which has moved them by up to 0.6 eV, or more than their size", "rows": ["Te1 0.000 0.000 0.000 -0.53 –", "Ga2 2.282 -0.005 1.497 +0.67 +0.43", "Ga3 -2.281 -0.005 1.497 +0.67 +0.43", "In4 0.001 -2.260 -1.736 +0.70 +0.43", "In5 0.000 2.263 -1.738 +0.70 +0.43", "As6 -2.091 2.097 2.750 -0.69 +0.26", "As7 2.092 2.096 2.750 -0.69 +0.26", "As8 -2.092 -2.106 2.749 -0.69 +0.26", "As9 2.093 -2.106 2.749 -0.69 +0.26", "As10 0.000 4.180 0.030 -0.69 +0.26", "As11 0.000 -4.182 0.028 -0.69 +0.26", "As12 -4.212 -0.001 0.001 -0.69 +0.24", "As13 4.213 -0.001 0.001 -0.69 +0.24", "As14 -2.118 2.078 -3.235 -0.68 +0.24", "As15 2.119 2.078 -3.235 -0.68 +0.24", "As16 -2.117 -2.090 -3.235 -0.68 +0.24"]}, "primitive_cell_Å": ["4.1530 0.0000 0.0000", "0.0000 4.1530 0.0000", "0.0000 0.0000 5.9224"], "supercell_matrix": [[3, -3, 0], [3, 3, 0], [0, 0, 3]], "nearest_image_Å": 17.6}, "run_times": ["r²SCAN relaxation in VASP, with core levels and a triplet's single point (216 atoms): 1,507 s on 16 vCPUs (Intel Xeon).", "r²SCAN relaxation of the perfect cell in VASP, with core levels (216 atoms): 1,506 s on 16 vCPUs (AMD EPYC).", "r²SCAN single point in VASP, and its Bader charges in critic2, 2 runs (216 atoms): 838 to 931 s each on 16 vCPUs (AMD EPYC, Intel Xeon).", "r²SCAN single points without a core hole and with each, in VASP, from a semilocal warm-up, 6 runs (216 atoms): 770 to 2,804 s each on 16 vCPUs (AMD EPYC, Intel Xeon).", "HSE06 single point without a core hole, in VASP, from a semilocal warm-up, 6 runs (216 atoms): 2,165 to 3,449 s each on 16 vCPUs (AMD EPYC, Intel Xeon).", "HSE06 single point with a core hole, in VASP, from a semilocal warm-up, 6 runs (216 atoms): 2,270 to 3,514 s each on 16 vCPUs (AMD EPYC, Intel Xeon).", "PBEsol single points without a core hole and with each, in VASP, from a semilocal warm-up, 6 runs (216 atoms): 382 to 1,661 s each on 16 vCPUs (AMD EPYC, Intel Xeon).", "PBEsol single point without a core hole, in VASP, from a semilocal warm-up (216 atoms): 262 s on 16 vCPUs (AMD EPYC)."]}